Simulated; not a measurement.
{"formula": "K2GeF6", "space_group": "P6_3mc", "property": "band gap", "method": {"name": "HSE06, without phonons or spin–orbit coupling, but for the values that name the coupling", "program": "dft"}, "structure": {"cell": {"a": 5.696, "c": 9.26}, "sites": [["K", "2a", 0, 0, 0], ["K", "2b", "1/3", "2/3", 0.2237], ["Ge", "2b", "1/3", "2/3", 0.8402], ["F", "6c", 0.1811, 0.8189, 0.7327], ["F", "6c", 0.4817, 0.5183, 0.9546]], "relaxed_in": "r²SCAN", "starting_structure": "a calculated one from the Materials Project"}, "values": {"band_gap_eV": 8.79, "gap_type": "direct", "valence_top_at": "Γ", "conduction_bottom_at": "Γ", "least_direct_gap_eV": 8.79, "band_gap_with_spin_orbit_eV": 8.78}, "ground_state": {"method": "r²SCAN", "program": "dft", "energy_above_hull_meV_per_atom": 0, "band_gap_eV": 7.33, "magnetic_order": "none"}, "notes_on_the_results": {"notes": ["The gap with spin–orbit coupling is HSE06's, less the 0.01 eV that the coupling takes from the gap in r²SCAN on this structure."], "on_the_method": {"known_error": "In our tests on 19 halides to which it gave over 6 eV, HSE06 was 2 eV narrower than the measured gap on average."}}, "run_times": {"this_property": ["HSE06 single point with band energies (18 atoms, 32 k-points, bands at 2 k-points): 19 s on 16 vCPUs (AMD EPYC).", "r²SCAN+SOC single point with band energies (18 atoms, 48 k-points, with a search for the band edges over many further k-points): 44 s on 16 vCPUs (AMD EPYC).", "Together these used 17 vCPU-minutes.", "Of these, the runs added for a study of the band edges with spin–orbit coupling (methods run: r²SCAN+SOC) used 12 vCPU-minutes.", "A calculation may also rest on runs that weren't added for it."]}}